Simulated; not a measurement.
{"formula": "Ba4NiTa10O30", "space_group": "C2", "property": "band gap", "method": {"name": "HSE06, without phonons or spin–orbit coupling, but for the values that name the coupling", "program": "dft", "known_error": "In our tests on 44 magnetic insulators of 3d metals, HSE06 missed the measured gap, mostly an edge of absorption, by 0.7 eV on average, and was usually too wide."}, "notes": ["Whether the gap is direct is left open, since the calculated cell is nearly 2 copies of a smaller one, whose bands it folds together.", "Excitations within a partly filled d shell can absorb light far below this gap.", "That is with the moments along c, and is only an estimate, since a magnet's band edges may be other states in the two methods.", "The remaining notes are on the crystal's structure and ground state.", "r²SCAN+U can choose the wrong magnetic order, or give one to a crystal that really has none.", "With a U, an order of the d orbitals can distort a crystal far more than it really does."], "caution": "The crystal's structure or ground state is in some doubt; see the notes after the results.", "structure": {"cell": {"a": 12.816, "b": 15.197, "c": 7.797, "beta": 127.18}, "sites": [["Ba", "2a", 0, 0, 0], ["Ba", "2a", 0, 0.4093, 0], ["Ba", "2b", 0, 0.0133, 0.5], ["Ba", "2b", 0, 0.4195, 0.5], ["Ni", "2a", 0, 0.7372, 0], ["Ta", "4c", 0.0001, 0.2085, 0.7493], ["Ta", "4c", 0.1821, 0.5868, 0.9352], ["Ta", "4c", 0.1846, 0.5848, 0.4365], ["Ta", "4c", 0.1865, 0.8383, 0.9361], ["Ta", "4c", 0.1868, 0.8367, 0.4401], ["O", "2a", 0, 0.2267, 0], ["O", "2b", 0, 0.1895, 0.5], ["O", "4c", 0.0002, 0.8742, 0.2852], ["O", "4c", 0.0006, 0.537, 0.2355], ["O", "4c", 0.1279, 0.1114, 0.3583], ["O", "4c", 0.1293, 0.3022, 0.4068], ["O", "4c", 0.1296, 0.7067, 0.9201], ["O", "4c", 0.1324, 0.1141, 0.9029], ["O", "4c", 0.1321, 0.301, 0.8519], ["O", "4c", 0.1388, 0.8377, 0.142], ["O", "4c", 0.1406, 0.7051, 0.3596], ["O", "4c", 0.1648, 0.5797, 0.666], ["O", "4c", 0.1991, 0.5616, 0.1987], ["O", "4c", 0.2053, 0.8311, 0.707], ["O", "4c", 0.2462, 0.9555, 0.0164], ["O", "4c", 0.2469, 0.9547, 0.4784]], "relaxed_in": "r²SCAN+U (U = 2.4 eV on Ni)", "starting_structure": "a calculated one from the Materials Project"}, "values": {"band_gap_eV": 3.93, "gap_type": null, "least_direct_gap_eV": null, "band_gap_with_spin_orbit_eV": 3.91, "sizes_of_the_largest_moments_within_atomic_spheres_μB": {"Ni": 1.72}}, "ground_state": {"method": "r²SCAN+U", "program": "dft", "energy_above_hull_meV_per_atom": 25, "band_gap_eV": 2.95, "band_gap_with_spin_orbit_eV": 2.93, "magnetic_order": "ferromagnetic", "kind_of_order_is_decided_in_this_method": false}, "notes_on_the_results": {"notes": ["The gap with spin–orbit coupling is HSE06's, less the 0.02 eV that the coupling takes from the gap in r²SCAN+U on this structure.", "The remaining notes are on the crystal's structure and ground state.", "The crystal's relaxation began in space group Imm2 with 45 atoms in the primitive cell, and didn't keep that symmetry.", "The magnetic order is undecided, since the lowest states are too close to rank with confidence. The spins lie 7.8 Å or more apart and hardly couple, so they would be paramagnetic at all but the lowest temperatures.", "The gap depends on the order: in r²SCAN+U and on the same k-points, another state, with opposed spins and no net moment, has a gap that is 0.08 eV wider."]}, "run_times": {"this_property": ["HSE06 single point with band energies (45 atoms, 18 k-points, bands at 5 k-points, spin-polarised): 2.5 min on 32 vCPUs (AMD EPYC)."]}}